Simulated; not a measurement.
{"formula": "V9O17", "space_group": "P-1", "property": "infrared spectrum", "method": {"name": "PBEsol+U (U = 2.4 eV on V), from the harmonic vibrations at Γ and the Born charges", "program": "dft", "known_error": "In our tests of r²SCAN on 200 measured infrared and Raman lines of 41 crystals, half of the frequencies were within 1.6% and nine in ten within 7%, soft ones worst, but no intensity was compared with a measurement; none of those tests was on a magnet or was in PBEsol+U."}, "notes": ["By symmetry, the optical modes are 75Ag, seen in Raman spectra alone; and 78Au, seen in infrared spectra alone.", "Only a few kinds of bond are examined in naming a mode's motion, so it may also stretch others.", "The lines are at their harmonic, transverse frequencies. Stability away from Γ wasn't calculated. Intensities are areas, averaged over directions and for a mole of the formula as it's written. A relative one has the largest as 100, and is null where symmetry forbids the line. Only the main shares of the kinetic energy are given.", "The remaining notes are on the crystal's structure and ground state.", "In our tests on oxides, the gap in r²SCAN with a U missed measured ones by 0.5 eV on average, and was about as often too wide as too narrow.", "r²SCAN+U can choose the wrong magnetic order, or give one to a crystal that really has none."], "caution": "Some of these results are doubtful; see the notes after them.", "values": {"infrared_active_lines": 78, "strongest_line_cm-1": null}, "structure": {"cell": {"a": 5.438, "b": 6.946, "c": 14.538, "alpha": 95.64, "beta": 89.9, "gamma": 107.31}, "sites": [["V", "1a", 0, 0, 0], ["V", "1c", 0, 0.5, 0], ["V", "2i", 0.1487, 0.3924, 0.7755], ["V", "2i", 0.149, 0.8928, 0.7753], ["V", "2i", 0.2718, 0.9038, 0.3339], ["V", "2i", 0.2721, 0.4173, 0.3437], ["V", "2i", 0.302, 0.8059, 0.5467], ["V", "2i", 0.2913, 0.3028, 0.542], ["V", "2i", 0.4252, 0.7995, 0.1075], ["V", "2i", 0.4159, 0.3022, 0.1198], ["O", "2i", 0.0348, 0.816, 0.4579], ["O", "2i", 0.0607, 0.6374, 0.1263], ["O", "2i", 0.0434, 0.1066, 0.7262], ["O", "2i", 0.1057, 0.7582, 0.6384], ["O", "2i", 0.1227, 0.2927, 0.0357], ["O", "2i", 0.1348, 0.6185, 0.3071], ["O", "2i", 0.2077, 0.2719, 0.2198], ["O", "2i", 0.2201, 0.0294, 0.8981], ["O", "2i", 0.3017, 0.546, 0.4815], ["O", "2i", 0.2842, 0.6793, 0.8041], ["O", "2i", 0.2966, 0.0116, 0.0813], ["O", "2i", 0.3551, 0.1878, 0.4054], ["O", "2i", 0.3592, 0.6672, 0.9885], ["O", "2i", 0.3741, 0.4377, 0.6605], ["O", "2i", 0.4616, 0.1037, 0.5716], ["O", "2i", 0.456, 0.398, 0.846], ["O", "2i", 0.4788, 0.9468, 0.2444]], "relaxed_in": "r²SCAN+U (U = 1 eV on V)", "starting_structure": "a calculated one from the Materials Project"}, "ground_state": {"method": "r²SCAN+U", "program": "dft", "energy_above_hull_meV_per_atom": 3, "magnetic_order": "ferromagnetic", "kind_of_order_is_decided_in_this_method": false}, "notes_on_the_results": {"notes": ["In r²SCAN+U the gap is under 0.3 eV, so the crystal was relaxed again in PBEsol+U, with a U of 2.4 eV on V. These results are for that crystal, and the structure that is given is the one from which it began. The new cell is 0.6% smaller, and its gap on the k-mesh is 0.08 eV. In PBEsol+U the gap is only 0.07 eV, under our limit of 0.1 eV, below which the response to a field may not be converged. So the spectrum's numbers are only as calculated, and none but the number of lines counts as a value.", "The Born charges, as means over directions and each element's atoms, are 4.97 for V and −2.63 for O. A line's dipole needn't follow from the mean Born charges, since their principal values run from 1.31 to 9.10 for V and from −6.48 to 1.80 for O.", "The polar mode at 56 cm⁻¹ is so soft that it would need more k-points than we allow.", "The remaining notes are on the crystal's structure and ground state.", "The magnetic order is undecided, since the lowest states are too close to rank with confidence."]}, "run_times": {"this_property": ["PBEsol+U single point, 8 runs (52 atoms, spin-polarised): from 19 s (24 k-points) to 2.9 min (192 k-points) on 16 vCPUs (AMD EPYC), summing to 6.3 min.", "PBEsol+U search for the lowest filling of the orbitals (52 atoms, 6 k-points, spin-polarised, light settings): 3.5 min on 16 vCPUs (AMD EPYC).", "PBEsol+U relaxation, 2 runs (52 atoms, spin-polarised): 72 s (40 k-points, 7 steps) and 75 s (80 k-points, 2 steps) on 16 vCPUs (AMD EPYC).", "PBEsol+U single point with band energies, 2 runs (52 atoms, 192 k-points, spin-polarised): 1.9 min (bands at 22 k-points) and 4.7 min (bands at 250 k-points) on 16 vCPUs (AMD EPYC).", "PBEsol+U DFPT Γ-point phonons, permittivity and Born charges with their ground state (52 atoms, 80 k-points, further k-points of its own for the field's response, spin-polarised): 2.0 h on 16 vCPUs (AMD EPYC).", "Together these used 37 vCPU-hours."]}}